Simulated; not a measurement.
{"formula": "NaNpBr5", "space_group": "C2/c", "property": "relaxed structure and formation energy", "method": {"name": "r²SCAN+rVV10", "program": "dft", "known_error": "On compounds of Pa to Cm in our tests, with or without rVV10, it missed over 50 measured formation enthalpies by 0.07 to 0.08 eV per atom and 147 volumes by 2.2% on average."}, "notes": ["DFT took every step of the relaxation. No distortion of lower symmetry was looked for, except any that an order of spins or orbitals brings, so the crystal may be unstable against one.", "The values with spin–orbit coupling rest on a further run, with no atom moved and the spins started along c. All the others leave it out. With Pa to Cm we haven't tested the coupling's effect on the formation energy against measurement, and it can differ much between functionals and between programs.", "The hull is built from a list of measured and predicted phases of these elements, in the same method. Most of those were relaxed by a learned potential and then loosely by DFT, which in a few left the potential's cell as it was.", "In our tests the cohesive energies of Th to Cm missed by up to 1 eV per atom.", "A label such as Br1 counts that element's sites, in the structure's order.", "The formation energy is relative to bcc Na, α-Np and solid Br₂.", "Our list of phases has no other structure of this formula, so none was compared.", "A partly filled 5f shell has several states in r²SCAN, and a calculation can end in one that is up to 0.1 eV per atom above the lowest, with another gap and another ranking of the magnetic orders.", "The moments on neptunium are the spins alone, without the orbital moment, which opposes the spin and is usually as large or larger. The real moments on neptunium, and their order, may be quite different, or they may vanish.", "Neptunium has no stable isotope, so this crystal is radioactive.", "With spin–orbit coupling a gap in r²SCAN+rVV10 is usually too narrow, so it needn't be nearer the real one than the gap without.", "r²SCAN+rVV10 can choose the wrong magnetic order, or give one to a crystal that really has none."], "caution": "Some of these results are doubtful; see the notes after them.", "values": {"formation_energy_eV_per_atom": -1.62, "energy_above_hull_meV_per_atom": 48, "cohesive_energy_eV_per_atom": 3.54, "band_gap_eV": 1.41, "gap_is_direct": false, "least_direct_gap_eV": 1.44, "density_g_per_cm3": 4.66, "volume_Å3_per_atom": 33.56, "magnetic_order": "antiferromagnetic", "kind_of_order_is_decided_in_this_method": true, "net_moment_μB_per_formula_unit": 0.0, "formation_energy_with_spin_orbit_eV_per_atom": -1.614, "band_gap_with_spin_orbit_eV": 1.3, "dimensions_of_bonding": 3, "is_polar": false, "nearest_neighbours_Å": {"Np–Br": 2.71, "Na–Br": 2.9}, "neighbours": {"Na": "5 Br (2 at 2.90, 2 at 2.92 and 1 at 3.13 Å)", "Np": "6 Br (2 at 2.71, 2 at 2.72 and 2 at 2.90 Å) [NpBr₆ octahedron]", "Br1": "2 Np at 2.90 Å and 1 Na at 3.13 Å", "Br2": "1 Np at 2.71 Å and 1 Na at 2.92 Å", "Br3": "1 Np at 2.72 Å and 1 Na at 2.90 Å"}, "lowest_mixture_of_other_formulas": [{"formula": "Na2NpBr6", "space_group": "P-3m1", "share_of_atoms": 0.643, "formation_energy_eV_per_atom": -1.706, "structure_is_by_analogy": true}, {"formula": "NpBr4", "space_group": "I4_1/a", "share_of_atoms": 0.357, "formation_energy_eV_per_atom": -1.599, "structure_is_by_analogy": true}], "energy_above_that_mixture_meV_per_atom": 48}, "structure": {"cell": {"a": 10.369, "b": 9.062, "c": 10.98, "beta": 114.38}, "sites": [["Na", "4e", 0, 0.0914, 0.25], ["Np", "4c", 0.25, 0.25, 0], ["Br", "4e", 0, 0.746, 0.25], ["Br", "8f", 0.0921, 0.3361, 0.1316], ["Br", "8f", 0.1956, 0.0394, 0.5255]], "relaxed_in": "r²SCAN+rVV10", "before_relaxation": {"source": "a calculated one from the Alexandria database", "space_group": "C2/c", "cell": {"a": 10.91, "b": 10.416, "c": 11.11, "beta": 116.74}, "sites": [["Na", "4e", 0, 0.0699, 0.25], ["Np", "4c", 0.25, 0.25, 0], ["Br", "4e", 0, 0.7625, 0.25], ["Br", "8f", 0.101, 0.2825, 0.1393], ["Br", "8f", 0.2301, 0.011, 0.515]]}}, "notes_on_the_results": {"notes": ["The crystal's relaxation moved far from the starting structure.", "Through its 5 Br, Na shares edges with 2 Np, and corners with 2 Np. Through its 6 Br, Np shares edges with 2 Na, and corners with 2 Na and 2 Np (Np–Br–Np 179°).", "Started from a learned potential's guess instead, DFT relaxes the crystal into another form, which isn't clearly lower.", "The band gap is indirect, from the zone-boundary point k = (1, 0, 0) to the zone-boundary point k = (1, 0, −0.5). The least direct gap lies at the zone-boundary point k = (1, 0, −0.5). r²SCAN puts the filled 5f levels of neptunium too high and the empty ones too low, so the real gap may be much wider than r²SCAN's, as it was by 1.5 to 2 eV in our tests of three dioxides. Here k is in the reciprocal axes of the conventional cell."]}, "run_times": {"relaxation_and_ground_state": ["The learned potential PET-OMat, first guess at the structure, which DFT may not use (14 atoms): 14 s on 4 vCPUs (AMD EPYC).", "r²SCAN+rVV10 single point, 31 runs (spin-polarised): from 29 s (14 atoms, 30 k-points, light settings) to 13 min (14 atoms, 96 k-points) on 16 vCPUs, summing to 61 min.", "r²SCAN+rVV10 single point, 3 runs (14 atoms): from 1.8 min (3×3×3 k-mesh, light settings) to 4.0 min (18 k-points, spin-polarised) on 4 vCPUs (Intel Xeon), summing to 7.8 min.", "r²SCAN+rVV10 relaxation, 9 runs (spin-polarised): from 89 s (14 atoms, 16 k-points, 2 steps) to 8.7 min (28 atoms, 48 k-points, 2 steps) on 16 vCPUs, summing to 35 min.", "r²SCAN+rVV10 single point with band energies, 3 runs (14 atoms, spin-polarised): from 57 s (16 k-points, bands at 14 k-points) to 3.5 min (96 k-points, bands at 86 k-points) on 16 vCPUs, summing to 7.8 min.", "r²SCAN+rVV10+SOC single point with band energies, 2 runs (14 atoms, 16 k-points): 4.2 min (bands at 14 k-points) and 5.8 min (with a search for the band edges over many further k-points) on 16 vCPUs.", "Together these used 31 vCPU-hours."]}}